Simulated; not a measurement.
{"formula": "K2CaUSe4", "space_group": "P2/m", "property": "effective masses", "method": {"name": "r²SCAN+rVV10 without spin–orbit coupling or phonons, as the bare bands' conductivity masses, averaged over each edge's carriers at 300 K", "program": "The DFT code and BoltzTraP2 26.3.1"}, "notes": ["A carrier's mass is the harmonic mean over directions.", "The distance to the next band is the least at one k-point, among the states within 0.1 eV of the edge.", "A density-of-states mass is that of one band with both spins which would hold as many carriers.", "The moments are held in their order, which a real crystal may have lost at 300 K. Another order, even of nearly the same energy, can halve or double a heavy mass.", "Values are capped at 50 mₑ. A heavier mass is only rough, and the interpolation's noise can make it far too light.", "In reality an actinide's 5f bands are much changed by spin–orbit coupling and by correlation, which are left out, so the figures for any edge that is made of them are only a rough guide.", "Coordinates of k are in the reciprocal axes of the conventional cell.", "The remaining notes are on the crystal's structure and ground state.", "A partly filled 5f shell has several states in r²SCAN, and a calculation can end in one that is up to 0.1 eV per atom above the lowest, with another gap and another ranking of the magnetic orders.", "The ground state's moments on uranium are the spins alone, without the orbital moments that spin–orbit coupling brings. The real moments on uranium, and their order, may be quite different, or they may vanish.", "r²SCAN puts the filled 5f levels of uranium too high and the empty ones too low, so the real gap may be much wider than r²SCAN's.", "r²SCAN+rVV10 can choose the wrong magnetic order, or give one to a crystal that really has none."], "caution": "Some of these results are doubtful; see the notes after them.", "structure": {"cell": {"a": 7.312, "b": 4.288, "c": 7.896, "beta": 107.97}, "sites": [["K", "1a", 0, 0, 0], ["K", "1e", 0.5, 0.5, 0], ["Ca", "1f", 0, 0.5, 0.5], ["U", "1g", 0.5, 0, 0.5], ["Se", "2m", 0.2508, 0, 0.7076], ["Se", "2n", 0.2722, 0.5, 0.2911]], "relaxed_in": "r²SCAN+rVV10", "starting_structure": "a calculated one from the Alexandria database"}, "values": {"electron_mass_mₑ": 3.5, "electron_masses_by_direction_mₑ": {"along b": 2.1, "along a": 2.6, "normal to the ab plane": "over 50"}, "electron_density_of_states_mass_mₑ": 3.3, "effective_density_of_conduction_states_at_300_K_per_cm3": 1.5e+20, "conduction_bottom_at": "zone-boundary point k = (0, 0.5, 0.5)", "distance_to_the_next_conduction_band_of_its_spin_eV": 0.18, "distance_to_the_conduction_bottom_of_the_other_spin_eV": 0.93, "hole_mass_mₑ": 1.7, "hole_masses_by_direction_mₑ": {"along b": 0.59, "at 6° from the normal to the bc plane": 18, "at 6° from c": 38}, "hole_density_of_states_mass_mₑ": 2.3, "effective_density_of_valence_states_at_300_K_per_cm3": 8.9e+19, "valence_top_at": "Γ", "distance_to_the_next_valence_band_of_its_spin_eV": 0.37, "distance_to_the_valence_top_of_the_other_spin_eV": 1.22}, "ground_state": {"method": "r²SCAN+rVV10", "program": "dft", "energy_above_hull_meV_per_atom": 0, "magnetic_order": "ferromagnetic", "kind_of_order_is_decided_in_this_method": false}, "notes_on_the_results": {"notes": ["Electrons, whose edge lies at the zone-boundary point k = (0, 0.5, 0.5): 2.15 mₑ along b, 2.62 along a and 54 normal to the ab plane, with a harmonic mean of 3.47. Their density-of-states mass, that of one band with both spins which would hold as many carriers as all their valleys do, is 3.33 mₑ. At the edge's own wavevector, the next band of its spin lies 0.31 eV higher. Among the states within 0.1 eV of the edge, that vertical distance falls to about 0.18 eV. The other spin's edge lies about 0.93 eV higher.", "The gap of these bands, 0.51 eV, is well under HSE06's, 2.24, so their edges may be other states than the real ones, or have other shapes.", "The remaining notes are on the crystal's structure and ground state.", "The magnetic order is undecided, since the states that were compared may fill their orbitals differently.", "The gap depends on the magnetic order: on the k-points of the final runs in r²SCAN+rVV10, an order with opposed spins at +11.6 meV per U has a gap about 0.3 eV wider than the given order's."], "on_the_method": {"known_error": "We have no test on magnets or on bands as narrow as its electrons', whose masses depend strongly on the functional, and whose real carriers often hop as small polarons."}}, "run_times": {"this_property": ["r²SCAN+rVV10 single point with band energies, 5 runs (8 atoms, 180 k-points, spin-polarised): from 24 s (bands at 256 k-points) to 42 s (bands at 72 k-points) on 16 vCPUs (Intel Xeon), summing to 2.6 min.", "BoltzTraP2, band interpolation and Boltzmann transport (8 atoms, 5 bands, 586 irreducible k-points): 6 s on 4 vCPUs (Intel Xeon).", "Together these used 42 vCPU-minutes."]}}